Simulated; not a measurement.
{"formula": "Sc2RuGa", "space_group": "P4/mmm", "property": "relaxed structure and formation energy", "method": {"name": "r²SCAN", "program": "dft", "known_error": "On alloys and other crystals with few anions or none in our tests, it missed measured formation enthalpies by 0.05 eV per atom and volumes by 1.5% on average. Its competing phases and elements may have used one too. Put on one zero, their energies agreed within 0.13 meV per atom in nine of ten, but about one magnetic run in fifty ended in another state."}, "notes": ["A learned potential took the relaxation's first steps, and DFT finished it. No distortion of lower symmetry was looked for, except any that an order of spins or orbitals brings, so the crystal may be unstable against one.", "The hull is built from a list of measured and predicted phases of these elements, in the same method. Most of those were relaxed by a learned potential and then loosely by DFT, which in a few left the potential's cell as it was.", "In our tests the cohesive energies of 22 transition metals missed by 0.4 eV per atom on average, and a compound carries its elements' errors in proportion.", "The states at the Fermi level are averaged over about 0.1 eV."], "values": {"formation_energy_eV_per_atom": -0.706, "energy_above_hull_meV_per_atom": 0, "cohesive_energy_eV_per_atom": 5.0, "band_gap_eV": 0.0, "states_at_fermi_level_per_eV_per_atom": 0.38, "unenhanced_sommerfeld_coefficient_mJ_per_K2_per_mol_of_atoms": 0.91, "density_g_per_cm3": 6.17, "volume_Å3_per_atom": 17.53, "magnetic_order": "none", "dimensions_of_bonding": 3, "is_polar": false, "nearest_neighbours_Å": {"Sc–Ru": 2.77, "Sc–Ga": 2.9}, "neighbours": {"Sc": "4 Ru at 2.77 Å, 4 Ga at 2.90 Å and 6 Sc (1 at 3.02, 4 at 3.29 and 1 at 3.46 Å)", "Ru": "8 Sc at 2.77 Å and 2 Ga at 3.24 Å", "Ga": "8 Sc at 2.90 Å, 2 Ru at 3.24 Å and 4 Ga at 3.29 Å"}, "shortest_distances_of_other_pairs_Å": {"Ru–Ru": 3.29}, "lowest_mixture_of_other_formulas": [{"formula": "Sc3RuGa2", "space_group": "P4/mmm", "share_of_atoms": 0.5, "formation_energy_eV_per_atom": -0.701, "structure_is_from": "OQMD"}, {"formula": "Sc3Ru2Ga", "space_group": "P4/mmm", "share_of_atoms": 0.5, "formation_energy_eV_per_atom": -0.678, "structure_is_from": "OQMD"}], "energy_above_that_mixture_meV_per_atom": -17}, "structure": {"cell": {"a": 3.289, "c": 6.481}, "sites": [["Sc", "2g", 0, 0, 0.2328], ["Ru", "1c", 0.5, 0.5, 0], ["Ga", "1d", 0.5, 0.5, 0.5]], "relaxed_in": "r²SCAN", "before_relaxation": {"source": "a calculated one from the Open Quantum Materials Database", "space_group": "P4/mmm", "cell": {"a": 3.293, "c": 6.55}, "sites": [["Sc", "2g", 0, 0, 0.2321], ["Ru", "1c", 0.5, 0.5, 0], ["Ga", "1d", 0.5, 0.5, 0.5]]}}, "notes_on_the_results": {"notes": ["The formation energy is relative to hcp Sc (ferromagnetic in r²SCAN, unlike the real metal; the moments lower it by about 40 meV per atom), hcp Ru and α-Ga.", "Learned potentials relaxed some other structures of this formula and put them higher, and DFT didn't calculate them. The nearest is in space group Fm-3m, and is estimated to lie about 65 meV per atom higher.", "The relaxed crystal is itself among the listed phases, one built by analogy with a form of Sc₂RuIn.", "No lower state came from starting with parallel or opposed spins."]}, "run_times": {"relaxation_and_ground_state": ["The learned potential PET-MAD, first guess at the structure, which DFT may not use (4 atoms): 10 s on 4 vCPUs (Intel Xeon).", "r²SCAN single point, 11 runs: from 6 s (4 atoms, 486 k-points, light settings) to 25 s (8 atoms, 256 k-points, spin-polarised, light settings) on 4 vCPUs (AMD EPYC), summing to 2.2 min.", "r²SCAN relaxation (4 atoms, 512 k-points, 5 steps): 10 s on 4 vCPUs (AMD EPYC).", "r²SCAN relaxation (4 atoms, 2,800 k-points, 6 steps): 10 s on 16 vCPUs (AMD EPYC).", "r²SCAN single point with band energies (4 atoms, 576 k-points, bands at 269 k-points): 13 s on 4 vCPUs (AMD EPYC).", "Together these used 14 vCPU-minutes."]}}